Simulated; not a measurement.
{"formula": "La6AgIn5", "space_group": "Cmmm", "property": "orbital make-up of the electronic states", "method": {"name": "r²SCAN, with Löwdin's projections of the states", "program": "our DFT code", "known_error": "In our tests on 61 crystals, our DFT code and VASP agreed within 0.05 eV on a centre and 1 point on a share nine times in ten, but another choice of orbitals often changes a share by 10 to 60% of itself, and typically moves a centre by 0.1 eV, or by 0.3 for an early metal's d and 0.7 for a metal's p."}, "notes": ["Our DFT code projects the states on free atoms' orbitals, made orthogonal by Löwdin's method, and our own script averages over energy, so counts and shares are approximate.", "A shell's centre is the mean energy of the middle 80% of its filled states, over all its element's atoms, and its marks are the means around their 10% and 90% points. Its count includes its share of the bonds, so a formally empty shell has one too.", "Energies are from the Fermi level, and states are counted down to −12 eV, or −17 for La 5d, In 5s and In 5p. A shell may have gaps between its marks, so its centre is a mean and needn't be a level. Weight in a distant band can pull a mark far out, and the centre too.", "Densities of states are of both spins, and are converged to about 5%, except beside narrow peaks and in dips. Those at the Fermi level are averaged over about 0.1 eV, so beside a steep edge they take in its tail.", "The rest of the states lies in shells that aren't named, such as most elements' outer s, or in no orbital, as between the atoms. Most metals' empty p shells aren't projected on, so their neighbours' counts and shares take in part of that weight.", "The d shell of La is wide enough to take in part of the neighbours' states, so its weight in the filled states and at the Fermi level can be too high.", "The f shell of La is empty in the free atom, so its count is mixed in from other states, and its weight in the filled states and at the Fermi level depends much on the projection.", "These states are calculated without spin–orbit coupling, which would split In 5p."], "values": {"filled_shells": {"La 5d": {"electrons_per_atom": 2.1, "centre_eV": -1.68, "lower_mark_eV": -5.2, "upper_mark_eV": -0.2}, "La 4f": {"electrons_per_atom": 0.1, "centre_eV": -0.95, "lower_mark_eV": -3.6, "upper_mark_eV": -0.1}, "Ag 4d": {"electrons_per_atom": 9.8, "centre_eV": -4.67, "lower_mark_eV": -4.9, "upper_mark_eV": -4.5}, "In 5s": {"electrons_per_atom": 1.2, "centre_eV": -5.29, "lower_mark_eV": -6.1, "upper_mark_eV": -3.5}, "In 5p": {"electrons_per_atom": 2.0, "centre_eV": -1.36, "lower_mark_eV": -3.4, "upper_mark_eV": -0.3}}, "states_at_the_fermi_level_per_eV_per_atom": 0.82, "mean_states_per_eV_per_atom_in_ranges_from_the_fermi_level": {"−1.5 to 0 eV": 0.82, "−0.3 to 0 eV": 1.04, "0 to 0.3 eV": 0.68, "0 to 1.5 eV": 1.19}, "shares_at_the_fermi_level_percent": {"La 5d": 66, "In 5p": 22, "La 4f": 5, "In 5s": 2, "Ag 4d": 1, "the rest": 5}, "states_at_the_fermi_level_per_eV_per_atom_of_its_element": {"La 5d": 1.08, "La 4f": 0.08, "Ag 4d": 0.12, "In 5s": 0.032, "In 5p": 0.42}}, "structure": {"cell": {"a": 5.574, "b": 16.731, "c": 7.902}, "sites": [["La", "4k", 0, 0, 0.2452], ["La", "8n", 0, 0.3359, 0.2468], ["Ag", "2b", 0.5, 0, 0], ["In", "2c", 0.5, 0, 0.5], ["In", "4i", 0, 0.1649, 0], ["In", "4j", 0, 0.1674, 0.5]], "relaxed_in": "r²SCAN", "starting_structure": "a calculated one from the Alexandria database"}, "ground_state": {"method": "r²SCAN", "program": "our DFT code", "energy_above_hull_meV_per_atom": 28, "magnetic_order": "none"}, "notes_on_the_results": {"notes": ["Within 1.5 eV of the Fermi level the density of states, per eV and atom and averaged over about 0.1 eV, is highest (2.04) at +0.90 eV. Within 1.5 eV of the Fermi level it is lowest (0.29) at +0.40 eV."]}, "run_times": {"this_property": ["Our DFT code, r²SCAN single point with density of states (12 atoms, 245 k-points, 1,521-point k-mesh for the density of states): 61 s on 16 vCPUs (AMD EPYC)."]}}